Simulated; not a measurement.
{"formula": "CaV4O8", "space_group": "Cm", "property": "electric field gradients and quadrupole couplings", "method": {"name": "r²SCAN+U (U = 1 eV on V)", "program": "dft", "known_error": "In our tests on 74 crystals, none a known magnet or with a U, 83 quadrupole couplings lay typically 10% from the measured ones, but small ones can be far off, and in four salts with nearly degenerate d orbitals Fe's Mössbauer splittings were mostly 1.6 to 3 times too large."}, "notes": ["The gradients are for atoms at rest. Vzz is the tensor's principal value of largest size. A coupling is the size of eQVzz/h, for the isotope's tabulated quadrupole moment Q (Stone, IAEA, INDC(NDS)-0833, 2021). A site's number counts its element's sites in the structure's order.", "The gradients are those of the magnetic state, whose order, uneven filling of the orbitals or slight distortion can give a site a gradient or an asymmetry that the structure's symmetry forbids. Where it makes a site's atoms differ, the largest is given. An NQR line leaves out the hyperfine field of that order, which would split it.", "The remaining notes are on the crystal's structure and ground state.", "In our tests on oxides, the gap in r²SCAN with a U missed measured ones by 0.5 eV on average, and was about as often too wide as too narrow.", "r²SCAN+U can choose the wrong magnetic order, or give one to a crystal that really has none."], "caution": "Some of these results are doubtful; see the notes after them.", "values": {"sites": {"Ca": {"Vzz_1e21_V_per_m2": -2.42, "asymmetry": 0.56, "isotope": "43Ca", "quadrupole_coupling_size_MHz": 2.39, "highest_NQR_line_MHz": 0.494}, "V1": {"Vzz_1e21_V_per_m2": 8.36, "asymmetry": 0.33, "Vzz_axis": "at 56° to its shortest bond (to O)", "isotope": "51V", "quadrupole_coupling_size_MHz": 10.5, "highest_NQR_line_MHz": 2.23}, "V2": {"Vzz_1e21_V_per_m2": 0.99, "asymmetry": 0.55, "Vzz_axis": "at 21° to its shortest bond (to O)", "isotope": "51V", "quadrupole_coupling_size_MHz": 1.24, "highest_NQR_line_MHz": 0.257}, "V3": {"Vzz_1e21_V_per_m2": -4.87, "asymmetry": 0.77, "Vzz_axis": "along b", "isotope": "51V", "quadrupole_coupling_size_MHz": 6.13, "highest_NQR_line_MHz": 1.23}, "V4": {"Vzz_1e21_V_per_m2": 3.81, "asymmetry": 0.59, "Vzz_axis": "towards a neighbouring O", "isotope": "51V", "quadrupole_coupling_size_MHz": 4.79, "highest_NQR_line_MHz": 0.989}, "O1": {"Vzz_1e21_V_per_m2": -1.49, "asymmetry": 0.16, "isotope": "17O", "quadrupole_coupling_size_MHz": 0.925, "highest_NQR_line_MHz": 0.276}, "O2": {"Vzz_1e21_V_per_m2": -2.1, "asymmetry": 0.49, "isotope": "17O", "quadrupole_coupling_size_MHz": 1.3, "highest_NQR_line_MHz": 0.374}, "O3": {"Vzz_1e21_V_per_m2": -2.87, "asymmetry": 0.56, "isotope": "17O", "quadrupole_coupling_size_MHz": 1.78, "highest_NQR_line_MHz": 0.506}, "O4": {"Vzz_1e21_V_per_m2": -1.31, "asymmetry": 0.52, "isotope": "17O", "quadrupole_coupling_size_MHz": 0.813, "highest_NQR_line_MHz": 0.233}, "O5": {"Vzz_1e21_V_per_m2": -0.76, "asymmetry": 0.35, "isotope": "17O", "quadrupole_coupling_size_MHz": 0.47, "highest_NQR_line_MHz": 0.138}, "O6": {"Vzz_1e21_V_per_m2": -2.01, "asymmetry": 0.97, "isotope": "17O", "quadrupole_coupling_size_MHz": 1.24, "highest_NQR_line_MHz": 0.33}, "O7": {"Vzz_1e21_V_per_m2": -1.71, "asymmetry": 0.47, "isotope": "17O", "quadrupole_coupling_size_MHz": 1.06, "highest_NQR_line_MHz": 0.306}, "O8": {"Vzz_1e21_V_per_m2": -0.43, "asymmetry": 0.06, "isotope": "17O", "quadrupole_coupling_size_MHz": 0.264, "highest_NQR_line_MHz": 0.079}}}, "structure": {"cell": {"a": 13.372, "b": 3.05, "c": 9.627, "beta": 132.2}, "sites": [["Ca", "2a", 0, 0, 0], ["V", "2a", 0.0711, 0, 0.7315], ["V", "2a", 0.2614, 0, 0.4063], ["V", "2a", 0.576, 0, 0.421], ["V", "2a", 0.7708, 0, 0.0886], ["O", "2a", 0.2099, 0, 0.5372], ["O", "2a", 0.2714, 0, 0.9575], ["O", "2a", 0.2433, 0, 0.1955], ["O", "2a", 0.5843, 0, 0.6204], ["O", "2a", 0.5657, 0, 0.8818], ["O", "2a", 0.6105, 0, 0.247], ["O", "2a", 0.8758, 0, 0.529], ["O", "2a", 0.9507, 0, 0.282]], "relaxed_in": "r²SCAN+U (U = 1 eV on V)", "starting_structure": "a calculated one from the Materials Project"}, "ground_state": {"method": "r²SCAN+U", "program": "dft", "energy_above_hull_meV_per_atom": 99, "magnetic_order": "antiferromagnetic", "kind_of_order_is_decided_in_this_method": false}, "notes_on_the_results": {"notes": ["By Löwdin's projections, V1's d orbitals hold 3.26 electrons, and dxy + dx²−y² − (dxz + dyz)/2 − dz² is +0.46, with z along the axis of Vzz; V3's d orbitals hold 3.27 electrons, and dxy + dx²−y² − (dxz + dyz)/2 − dz² is −0.33, with z along the axis of Vzz; V4's d orbitals hold 3.21 electrons, and dxy + dx²−y² − (dxz + dyz)/2 − dz² is +0.47, with z along the axis of Vzz. These counts move charge from anions to cations, so they compare only between sites with like neighbours, and to about 0.03 electron. A positive imbalance makes Vzz more positive, but uneven p orbitals, which aren't counted, often outweigh it.", "Where the asymmetry is near 1, Vzz's sign and axis say little.", "The remaining notes are on the crystal's structure and ground state.", "The crystal's relaxation moved far from the starting structure.", "The electrons with a U may settle in several states, and this is the lowest that a search found in this cell."]}, "run_times": {"this_property": ["r²SCAN+U single point with electric field gradients (26 atoms, 150 k-points, spin-polarised): 42 s on 16 vCPUs (AMD EPYC).", "r²SCAN+U single point (26 atoms, 150 k-points, spin-polarised): 87 s on 16 vCPUs (Intel Xeon).", "Together these used 34 vCPU-minutes."]}}